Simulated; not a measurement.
{"formula": "Cs2CaEuSb2", "space_group": "P-4m2", "property": "refractive index and optical absorption", "method": {"name": "r²SCAN+rVV10 by independent particles, moved to HSE06's gap, without excitons, local fields, phonons or spin–orbit coupling", "program": "dft", "known_error": "In our test on PbTe, whose gap spin–orbit coupling nearly closes, this method falsely made it a solar cell of 28% efficiency."}, "notes": ["The onsets share the error of HSE06's gap. In our tests on three rock-salt chalcogenides of divalent europium, HSE06's gap was 1 to 1.5 eV narrower than the measured one, and we have no test on its other compounds.", "The remaining notes are on the crystal's structure and ground state.", "r²SCAN can make the volume of a compound of divalent Eu 5% too small.", "r²SCAN puts europium's filled 4f states too high, so the real gap may be much wider than r²SCAN's.", "With spin–orbit coupling a gap in r²SCAN+rVV10 is usually too narrow, so it needn't be nearer the real one than the gap without.", "r²SCAN+rVV10 can choose the wrong magnetic order, or give one to a crystal that really has none."], "caution": "Some of these results are doubtful; see the notes after them.", "values": {"refractive_index_at_long_wavelengths": 2.31, "electronic_permittivity": 5.33, "refractive_index_at_589_nm": 2.71, "refractive_index_at_589_nm_by_polarisation": {"across c": 2.7, "along c": 2.75}, "birefringence_at_long_wavelengths": 0.009, "birefringence_at_589_nm": 0.051, "abbe_number": null, "onset_of_direct_absorption_at_1_per_μm_eV": 2.1, "onset_above_band_gap_eV": 0.09, "onset_of_direct_absorption_at_10_per_μm_eV": 2.44, "direct_absorption_at_589_nm_per_μm": 1.2, "efficiency_of_an_ideal_solar_cell_0.5_μm_thick_by_direct_absorption_percent": 20.0}, "structure": {"cell": {"a": 5.485, "c": 8.763}, "sites": [["Cs", "2g", 0, 0.5, 0.367], ["Ca", "1a", 0, 0, 0], ["Eu", "1b", 0.5, 0.5, 0], ["Sb", "2g", 0, 0.5, 0.8092]], "relaxed_in": "r²SCAN+rVV10", "starting_structure": "a calculated one from the Open Quantum Materials Database"}, "ground_state": {"method": "r²SCAN+rVV10", "program": "dft", "energy_above_hull_meV_per_atom": 2, "magnetic_order": "antiferromagnetic"}, "notes_on_the_results": {"notes": ["Spin–orbit coupling takes much of r²SCAN+rVV10's gap, so this spectrum, which lacks it, may be far from the real one.", "Every transition is moved up by 1.44 eV, which makes the least direct gap 2.01 eV, as in HSE06. That is also its band gap.", "The transition across r²SCAN+rVV10's least direct gap is weak: its Kane energy 2|p|²/m is 0.03 eV, as a mean over polarisations (0.04 across c and 0.02 along c). That is summed over the 6 transitions within about 0.03 eV of the lowest. The first transition at that point whose mean Kane energy is 1 eV or more lies 1.49 eV higher.", "The polarisations' onsets lie close together: their spread, from where one reaches 1 per μm to where all do, is 0.02 eV.", "Up to 9 eV, the mean ε₂, smoothed by 0.1 eV, has peaks of 1.7 at 2.5 eV, 9.9 at 5.3 eV and 2.9 at 7.5 eV.", "Light of 589 nm lies above the direct gap, so the index there is the real part of a complex one, which we haven't tested and which can change fast with the wavelength. The mean index doesn't rise from 656 nm to 486, where it is 2.52 and 2.48, so it has no Abbe number.", "Sunlight (AM1.5G) offers 14.3 mA/cm² above the band gap of 2.01 eV, of which a film 500 nm thick on a mirror, with no reflection at its front, absorbs 12.7. With only the radiative loss of a perfect absorber with that gap, a film's efficiency would be 20.0%. That is as uncertain as the absorption near the edge.", "The shift exceeds the gap that it corrects, so the strength of the absorption near the edge is uncertain. Where that absorption is strong, the index is uncertain too, even at long wavelengths. In a magnet one shift for all transitions is crude, and those within an ion's own shell, which colour many such crystals, are missing. If p, d or f levels of Sb form a band edge, spin–orbit coupling mixes them, which can brighten a weak or forbidden transition, though not one that parity forbids. r²SCAN+rVV10 misplaces the f levels of Eu, so the transitions from or to them are unreliable.", "Spin–orbit coupling, which is left out, narrows the band gap by an estimated 0.29 eV, and may move the onsets by as much. The absorption at 589 nm could then be much stronger."]}, "run_times": {"this_property": ["HSE06 single point with band energies (12 atoms, 3×3×3 k-mesh, bands at 6 k-points, spin-polarised): 2.4 min on 16 vCPUs (Intel Xeon).", "r²SCAN+rVV10 single point with independent-particle optics (12 atoms, 96 k-points, 48-point k-mesh for the optics, 196 bands, k·p interpolation between the k-points, spin-polarised): 72 s on 16 vCPUs (Intel Xeon).", "r²SCAN+rVV10 single point with independent-particle optics (12 atoms, 96 k-points, 1 k-point for the optics, 57 empty bands, spin-polarised): 67 s on 16 vCPUs (Intel Xeon).", "Together these used 76 vCPU-minutes."]}}